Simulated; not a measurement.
{"formula": "MgAl2Te3Se", "space_group": "P1", "property": "Seebeck coefficient against doping and temperature", "of": {"carriers": "holes"}, "method": {"name": "Boltzmann equation at a constant relaxation time, on HSE06's bands with spin–orbit coupling, as our own script fitted them to its levels and r²SCAN's", "program": "The DFT code and BoltzTraP2 26.3.1", "known_error": "In our only tests with gaps over 1 eV in r²SCAN, on three oxides and TiCoSb, whose gaps reach 2.2 eV, it fell short of all 14 measured coefficients, typically by a third."}, "notes": ["BoltzTraP2 interpolated the bands from 620 k-points that symmetry leaves distinct, and misses further points near the edges by about 2 meV.", "Each mass is that of one parabolic band with as many holes and the same conductivity or Seebeck coefficient.", "The values without an axis are for grains of all orientations side by side. In so low a symmetry the axes are the conductivity's principal ones, which are found anew at each doping and temperature.", "While one sign of carrier conducts, the coefficient depends on how the relaxation time changes with energy, and not on its length. The second set of values has scattering in proportion to the density of states, which in doped crystals missed measurements by more, nearly always falling short, and sometimes had the wrong sign.", "Doping only moves the Fermi level in the static crystal's bands, which is crude at 10²¹ per cm³. Phonon drag and polarons are left out, and whether the crystal can be so doped or so heated isn't calculated.", "The remaining notes are on the crystal's structure and ground state.", "The gap in r²SCAN+rVV10 is typically 20 to 30% too narrow, by our tests.", "With spin–orbit coupling a gap in r²SCAN+rVV10 is usually too narrow, so it needn't be nearer the real one than the gap without."], "values": {"net_doping_per_cm3": [1e+18, 1e+19, 1e+20, 1e+21], "seebeck_coefficient_microvolt_per_K": {"300 K": [507, 314, 160, 77], "600 K": [659, 462, 276, 125], "900 K": [728, 530, 335, 155]}, "seebeck_coefficient_with_scattering_by_density_of_states_microvolt_per_K": {"300 K": [411, 219, 64, 16], "600 K": [538, 341, 158, 42], "900 K": [619, 421, 230, 78]}, "seebeck_coefficient_by_axis_microvolt_per_K": {"best conducting": {"300 K": [510, 317, 162, 75], "600 K": [661, 464, 277, 124], "900 K": [727, 529, 334, 153]}, "second": {"300 K": [497, 305, 149, 78], "600 K": [647, 451, 266, 123], "900 K": [720, 522, 328, 152]}, "third": {"300 K": [553, 361, 207, 84], "600 K": [702, 505, 313, 137], "900 K": [755, 556, 360, 169]}}, "conductivity_over_relaxation_time_1e18_per_ohm_m_s": {"300 K": [0.035, 0.34, 2.9, 22], "600 K": [0.025, 0.25, 2.3, 19], "900 K": [0.019, 0.19, 1.9, 16]}, "conductivity_over_relaxation_time_by_axis_1e18_per_ohm_m_s": {"best conducting": {"300 K": [0.054, 0.52, 4.5, 34], "600 K": [0.039, 0.39, 3.7, 29], "900 K": [0.03, 0.3, 2.9, 24]}, "second": {"300 K": [0.045, 0.44, 3.5, 23], "600 K": [0.029, 0.29, 2.7, 20], "900 K": [0.021, 0.21, 2.1, 17]}, "third": {"300 K": [0.0063, 0.063, 0.65, 7.6], "600 K": [0.0067, 0.067, 0.67, 6.5], "900 K": [0.0061, 0.06, 0.6, 5.5]}}, "fermi_level_below_the_valence_band_top_eV": {"300 K": [-0.08, -0.02, 0.06, 0.19], "600 K": [-0.25, -0.13, 0.0, 0.16], "900 K": [-0.45, -0.27, -0.09, 0.12]}, "conductivity_mass_in_electron_masses": {"300 K": [0.8, 0.82, 0.97, 1.3], "600 K": [1.1, 1.1, 1.2, 1.5], "900 K": [1.5, 1.5, 1.5, 1.8]}, "seebeck_mass_in_electron_masses": {"300 K": [1.1, 1.1, 1.5, 2.7], "600 K": [1.8, 1.8, 2.0, 2.4], "900 K": [2.0, 2.0, 2.1, 2.1]}, "highest_power_factor_over_relaxation_time_1e10_W_per_m_K2_s": {"300 K": 13, "600 K": 30, "900 K": 38}, "doping_at_that_power_factor_per_cm3": {"300 K": 8e+20, "600 K": 7e+20, "900 K": 8e+20}, "seebeck_coefficient_at_that_power_factor_microvolt_per_K": {"300 K": 86, "600 K": 144, "900 K": 172}, "with_a_coefficient_of_at_least_100_microvolt_per_K": {"highest_power_factor_over_relaxation_time_1e10_W_per_m_K2_s": {"300 K": 12}, "doping_at_that_power_factor_per_cm3": {"300 K": 5e+20}, "seebeck_coefficient_at_that_power_factor_microvolt_per_K": {"300 K": 101}}, "gap_of_these_bands_eV": 2.71}, "structure": {"cell": {"a": 6.065, "b": 6.126, "c": 7.12, "alpha": 115.15, "beta": 113.92, "gamma": 90.99}, "sites": [["Mg", "1a", 0, 0, 0], ["Al", "1a", 0.5259, 0.5261, 0.0039], ["Al", "1a", 0.7603, 0.286, 0.5198], ["Te", "1a", 0.1463, 0.1438, 0.7357], ["Te", "1a", 0.4037, 0.8854, 0.2825], ["Te", "1a", 0.9043, 0.4293, 0.2813], ["Se", "1a", 0.6249, 0.6222, 0.7473]], "relaxed_in": "r²SCAN+rVV10", "starting_structure": "a calculated one from the Open Quantum Materials Database"}, "ground_state": {"method": "r²SCAN+rVV10", "program": "dft", "energy_above_hull_meV_per_atom": 10, "magnetic_order": "none"}, "notes_on_the_results": {"notes": ["The bands are r²SCAN's, corrected by a fit to HSE06's own levels at 50 k-points. Near the edges the fit misses a point that is left out of it by about 5 meV, on average.", "The bands have a gap of 2.71 eV, against a gap of 2.42 eV in r²SCAN with spin–orbit coupling.", "Within 0.3 eV of their top, the valence bands have maxima at Γ (one valley), at Γ (one valley, 0.12 eV lower), at a point near k = (0.47, 0.46, −0.47) (one valley, in one spin–orbit branch, 0.14 eV lower), at the zone-boundary point k = (0.5, 0.5, −0.5) (one valley, in one spin–orbit branch, 0.16 eV lower) and further off at other points. Here k is in the reciprocal axes of the conventional cell. Valleys with a barrier of under 15 meV between them count as one. Where the coupling parts the spins, a valley that is named for a point may lie beside it.", "The highest power factor is sought among the dopings of 10¹⁷ to 10²¹ per cm³ that give the coefficient the carriers' own sign, and leave the Fermi level within 0.5 eV of the gap. At 300 K its coefficient is under 100 μV/K in size, so the carriers' own conduction of heat would leave a poor thermoelectric."]}, "run_times": {"this_property": ["r²SCAN single point, 2 runs (7 atoms): 12 s (48 k-points) and 35 s (180 k-points) on 4 vCPUs (AMD EPYC).", "r²SCAN single point with band energies (7 atoms, 48 k-points, bands at 197 k-points): 13 s on 16 vCPUs (AMD EPYC).", "r²SCAN single point with band energies, 2 runs (7 atoms, 48 k-points): 18 s (bands at 30 k-points) and 23 s (bands at 82 k-points) on 4 vCPUs (AMD EPYC).", "r²SCAN+SOC single point with band energies, 8 runs (7 atoms, 48 k-points): from 10 s (bands at 13 k-points) to 98 s (bands at 131 k-points) on 16 vCPUs, summing to 4.4 min.", "Gaussian-process model of a hybrid's correction to the bands, 3 runs: 4 s each on 4 vCPUs (AMD EPYC), summing to 12 s.", "HSE06+SOC single point with band energies, 2 runs (7 atoms, 3×3×3 k-mesh, light settings): 2.1 min (bands at 20 k-points) and 2.2 min (bands at 16 k-points) on 16 vCPUs (AMD EPYC).", "BoltzTraP2, band interpolation and Boltzmann transport (7 atoms, 18 bands, 620 irreducible k-points): 10 s on 4 vCPUs (AMD EPYC).", "BoltzTraP2, band interpolation and search for valleys (7 atoms, 18 bands, 620 irreducible k-points): 6 s on 4 vCPUs (AMD EPYC).", "Together these used 2.5 vCPU-hours."]}}